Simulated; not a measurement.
{"formula": "Li3Y3SnS8", "space_group": "R-3m", "property": "Bader charges", "method": {"name": "r²SCAN, with Bader's analysis of the density", "program": "our DFT code", "known_error": "In our tests on over 100 crystals, our DFT code's and VASP's mean charges of an element differed by 0.01 e in the median, and by about 0.3 e at most, in perchlorates, where our DFT code's match a calculation with all the electrons."}, "notes": ["Sites are numbered by element in the order of the structure's list, and are given only where an element's atoms differ by 0.05 e or more.", "A Bader charge is not an oxidation state: in a salt it's usually smaller, and in an alloy it also counts how the atoms share the space.", "Our own script averages the atoms' charges, and gives any maximum of the density on a bond between two like atoms of a non-metal or metalloid to those atoms.", "The values leave out spin–orbit coupling.", "The remaining notes are on the crystal's structure and ground state.", "The gap in r²SCAN is typically 20 to 30% too narrow, by our tests."], "values": {"mean_charges_e": {"Li": 0.91, "Y": 2.04, "Sn": 1.7, "S": -1.32}, "charges_of_unlike_sites_e": {"S1": -1.45, "S2": -1.27}, "mean_basin_volumes_Å3": {"Li": 3.9, "Y": 14.2, "Sn": 14.5, "S": 31.5}}, "structure": {"cell": {"a": 7.764, "c": 18.5}, "sites": [["Li", "9d", 0.5, 0, 0.5], ["Y", "9e", 0.5, 0, 0], ["Sn", "3a", 0, 0, 0], ["S", "6c", 0, 0, 0.251], ["S", "18h", 0.1568, 0.8432, 0.0809]], "relaxed_in": "r²SCAN", "starting_structure": "a calculated one from the Alexandria database"}, "ground_state": {"method": "r²SCAN", "program": "our DFT code", "energy_above_hull_meV_per_atom": 14, "magnetic_order": "none"}, "run_times": {"this_property": ["Our DFT code, r²SCAN single point with Bader charges (15 atoms, 5×5×5 k-mesh): 26 s on 4 vCPUs (Intel Xeon)."]}}